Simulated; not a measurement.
{"formula": "AgAlTeS", "space_group": "Cc", "property": "quasiparticle band gap", "method": {"name": "G₀W₀ from r²SCAN with the DFT code's correction for the incomplete basis, without phonons or spin–orbit coupling, but for the values that name the coupling", "program": "The DFT code, with the basis correction from", "known_error": "In our tests on 29 compounds of Ag, G₀W₀ from r²SCAN with the basis correction and the self-energy's diagonal alone missed 16 measured band gaps by 0.2 eV on average (by 7% in the median) and by 0.4 at worst, and was too wide in 4 and too narrow in 12. It lay from 0.27 eV below to 0.70 eV above the 13 measured optical gaps, which excitons can lower, and differed from them by 9% in the median. Spin–orbit coupling was included in those tests."}, "notes": ["For the gap with spin–orbit coupling, each band edge is moved as the coupling moves it in r²SCAN.", "Coordinates of k are in the reciprocal axes of the conventional cell."], "caution": "Some of these results are doubtful; see the notes after them.", "values": {"band_gap_eV": 2.81, "gap_type": "direct, or nearly so", "valence_top_at": "Γ", "conduction_bottom_at": "Γ", "least_direct_gap_eV": 2.81, "numerical_error_eV": 0.25, "quasiparticle_weight_at_valence_top": 0.78, "quasiparticle_weight_at_conduction_bottom": 0.8, "gap_between_the_same_states_in_r²SCAN_eV": 1.98, "gap_between_the_same_states_with_bare_exchange_eV": 8.5, "band_gap_with_spin_orbit_eV": 2.76, "least_direct_gap_with_spin_orbit_eV": 2.76}, "structure": {"cell": {"a": 8.503, "b": 8.535, "c": 6.848, "beta": 125.71}, "sites": [["Ag", "4a", 0, 0.1505, 0], ["Al", "4a", 0.0387, 0.3913, 0.498], ["Te", "4a", 0.1625, 0.1333, 0.746], ["S", "4a", 0.1348, 0.3997, 0.2505]], "relaxed_in": "r²SCAN+rVV10", "starting_structure": "a calculated one from the Open Quantum Materials Database"}, "ground_state": {"method": "r²SCAN+rVV10", "program": "dft", "energy_above_hull_meV_per_atom": 61, "band_gap_eV": 1.94, "band_gap_with_spin_orbit_eV": 1.9, "magnetic_order": "none"}, "notes_on_the_results": {"notes": ["G₀W₀ starts from r²SCAN without rVV10, whose gap on this structure is 1.98 eV.", "Other k-points, in another valley or along a flat band, lie so near an edge in energy that whether the gap is direct is too close to tell. Taken at face value, the valence band is 0.03 eV lower at the zone-boundary point k = (0, 1, 0) than at Γ.", "On 27 k-points, with the screening and the empty bands cut off at 100 eV, G₀W₀'s gap is an unconverged 2.55 eV between the final edge states. Extrapolating the mesh, from 16 and 27 points, changes that by +0.03 eV. The DFT code's own correction for the incomplete basis, taken from two further runs on that finer mesh, one without it and one with it and with the program's own choice of bands and screening cutoff, changes it by +0.23 eV. The numerical error is about ±0.25 eV, mostly from the basis. The basis's share of that error isn't measured for this crystal, but is taken as 40% of the correction, and at least 0.25 eV.", "The compact d levels of Ag converge very slowly with the basis in GW, so where they form a band edge, the gap rests on the DFT code's correction for that basis, and may be off by a few tenths of an eV.", "As is usual, this G₀W₀ takes only the self-energy's diagonal, and linearises the quasiparticle equation. The weights Z are from the runs without the basis correction.", "The DFT code gives the quasiparticle levels and their correction for the basis, and our own scripts extrapolate them in k-points and interpolate them onto a denser mesh of k-points."]}, "run_times": {"this_property": ["G₀W₀@r²SCAN quasiparticle energies with their ground state, 2 runs (8 atoms, 502 bands, 100 eV screening cutoff): 17 s (16 k-points) and 51 s (3×3×3 k-mesh) on 4 vCPUs (AMD EPYC).", "r²SCAN+rVV10 single point with band energies, 2 runs (8 atoms, 48 k-points): 7 s (bands at 13 k-points) and 10 s (bands at 1 k-point) on 4 vCPUs.", "G₀W₀@r²SCAN quasiparticle energies without the basis correction, with their ground state (8 atoms, 3×3×3 k-mesh, 502 bands, 100 eV screening cutoff): 2.3 min on 4 vCPUs (Intel Xeon).", "G₀W₀@r²SCAN quasiparticle energies with the basis correction, with their ground state (8 atoms, 3×3×3 k-mesh, 302 bands, 101 eV screening cutoff): 2.3 min on 4 vCPUs (Intel Xeon).", "r²SCAN single point, 2 runs (8 atoms): 5 s (48 k-points) and 12 s (200 k-points) on 4 vCPUs (AMD EPYC).", "r²SCAN single point with band energies, 3 runs (8 atoms, 48 k-points): from 5 s (bands at 5 k-points) to 13 s (bands at 116 k-points) on 4 vCPUs, summing to 27 s.", "r²SCAN+SOC single point with band energies (8 atoms, 48 k-points, with a search for the band edges over many further k-points): 14 s on 16 vCPUs (AMD EPYC).", "Together these used 31 vCPU-minutes."]}}